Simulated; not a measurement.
{"film": "amorphous In–Ga–Zn oxide (In:Ga:Zn = 2:1:1)", "atoms_in_a_cell": {"In": 36, "Ga": 18, "Zn": 18, "O": 99}, "method": "Plane-wave PAW calculations in our DFT code, on periodic amorphous cells of about 72 metal atoms, which a learned potential quenched and r²SCAN relaxed. The other methods are single points there, and the nuclei are at rest. DD-PBE0 has 1/ε∞ of exact exchange, and HISS is a double range-separated hybrid. DD-RSH-CAM has Thomas and Fermi's range here, counting the d shells, which isn't fitted to ε(q) as the published method's is. In the gaps that share is 0.267 and that range 1.28 Å⁻¹, while for ε∞ DD-PBE0's share is 1.11 over r²SCAN's ε∞ of the cell. The structures are from the one k-point (¼, ¼, ¼), and the levels and masses from a 2×2×2 mesh that includes Γ. Permittivities are by perturbation theory, with the field on a shifted 2×2×2 mesh. The middle of the smooth cutoff is at 540 eV, or 510 in the hybrids and 570 in TASK, and the ageing's trials were at 330.", "film's_making": "The film is modelled by 8 cubic, periodic and stoichiometric cells of 171 atoms, with no surface and no hydrogen of their own. A learned potential cooled each from a melt, at 10 K/ps from 1,900 to 700 K, at no pressure. r²SCAN relaxed the cells to zero pressure, though a cube keeps a shear stress of about 1 GPa, and aged them: it put a vacancy (neutral, and +2) or a proton at each O, or a hydride beside each metal atom, relaxed, undid that and relaxed again, and kept any form that was over 0.04 eV lower with no O–O or metal–metal bond. A wider search can still find lower ones. A sputtered or ALD film isn't made so, and its structure may differ.", "definitions": "The gap is from the highest filled level to the lowest empty one. The former is a localised tail state, so it isn't a Tauc gap. An edge's zero is the electrostatic potential within 0.5 Å of the O nuclei, less the free atom's, as a mean. It depends on the PAW datasets, so only changes between films in one method mean anything. Those aren't band offsets, since the zero moves with O's neighbours, as a core level does. The mass is the mean of three at the conduction band's minimum, with no carriers. The ions' part is harmonic and at fixed strain, and one soft mode can raise it greatly, so a film's is its cells' median. A metal atom is bonded to each O within 2.65 Å for In, 2.4 for Ga and 2.5 for Zn. The number of atoms that a state is spread over is the inverse of the sum of their shares' squares. Bragg strength is the mean of the three largest |⟨exp(ik·r)⟩|², and crystal-like atoms are counted by Steinhardt's q₆, each for the more ordered of the cations and the anions. A cell that passed 0.35 or 25% was dropped.", "known_errors": "In one cell of InGaZnO₄, Γ alone gave gaps within 0.05 eV (1.1%) of this mesh's in r²SCAN, TASK, HSE06, PBE0, DD-RSH-CAM and G₀W₀, and finer meshes raised r²SCAN's ε∞ by 0.4%. G₀W₀'s gap there, at Γ, was 21% wider from HSE06 than from r²SCAN. Before any ageing, eight cells of InGaZnO₄ that were three times as large had mean gaps at Γ 11 ± 4% narrower in r²SCAN and 7 ± 2% in HSE06 than eight of this size (with standard errors). So the gap isn't converged in size, probably since a larger cell holds a deeper tail state. In r²SCAN those cells were 1.3 ± 0.8% denser, and their mean bonds 0.1 to 0.2% longer. For ten cells drawn at random across the films, r²SCAN in VASP (at 600 eV, with its own PAW datasets) gave gaps at Γ 1.2 to 2.7% narrower than our DFT code's, and pressures of 0.8 to 1.1 GPa, which our DFT code's stiffnesses turn into 0.8 to 1.2% more volume. With harder datasets, at 750 eV and Γ alone, one of them had −0.6 GPa.", "lab_check": "Against measured films, r²SCAN's densities of InGaZnO₄, In₂O₃ and Ga₂O₃ were 2.3% off and the peaks of six bond lengths 0.9% (root mean squares), within our bars of 5 and 2%. Ten measured gaps, of eight compositions from In:Ga:Zn 1:0:1 to Ga₂O₃, were compared with the nearest of ours. On average HSE06's were 21% too narrow, which misses our bar of 15%, r²SCAN's 56%, TASK's 25% and those of G₀W₀ on r²SCAN 6%, while HISS's were 8% too wide, DD-PBE0's 9% and DD-RSH-CAM's 34%. A measured gap is an extrapolated onset, which leaves out the tail states that set these. HSE06's changes with composition were off by 18% of the measured changes (0.14 eV), within our bar of 50%. With no bar set, for InGaZnO₄ and Ga₂O₃ the root of DD-PBE0's ε∞ was 3 to 5% under the refractive index at 620 to 980 nm, and that ε∞ with the ions' part was 1 and 10% over the static permittivity. The masses and edges weren't checked.", "cell": 3, "structure_in_r²SCAN": {"cube's_side_Å": 12.999, "positions_Å": ["In 6.605 0.447 0.198", "In 8.373 8.710 9.382", "In 8.666 1.811 10.842", "In 3.457 12.632 11.020", "In 6.623 12.272 4.973", "In 5.766 0.928 8.321", "In 1.014 10.083 11.313", "In 7.484 9.338 0.018", "In 7.951 1.922 3.517", "In 9.757 9.017 2.369", "In 6.268 11.249 10.470", "In 8.602 1.331 6.439", "In 6.483 3.714 0.876", "In 2.410 11.736 0.964", "In 1.156 11.133 5.523", "In 4.133 5.588 12.325", "In 3.624 10.427 8.597", "In 1.296 12.910 8.510", "In 3.704 8.223 6.007", "In 8.524 12.052 8.576", "In 2.268 3.013 10.386", "In 4.490 4.865 8.603", "In 0.547 4.721 0.790", "In 9.703 11.242 12.288", "In 0.124 8.213 1.119", "In 12.926 4.689 8.455", "In 10.163 4.663 0.303", "In 12.299 11.245 1.872", "In 2.232 6.862 8.542", "In 3.457 2.571 0.581", "In 10.555 1.290 0.920", "In 11.341 6.243 3.403", "In 10.101 4.407 5.954", "In 11.895 3.009 11.367", "In 10.774 12.703 4.379", "In 11.400 6.742 10.846", "Ga 6.958 5.040 4.103", "Ga 4.064 9.193 12.033", "Ga 2.140 3.344 3.715", "Ga 1.748 6.568 3.403", "Ga 11.599 12.894 10.736", "Ga 9.624 4.494 9.545", "Ga 8.385 12.097 2.159", "Ga 7.263 3.804 8.203", "Ga 6.330 8.240 3.624", "Ga 3.482 12.920 6.038", "Ga 6.702 9.327 6.861", "Ga 11.847 2.898 3.207", "Ga 11.296 9.921 9.794", "Ga 11.304 12.185 7.327", "Ga 7.959 6.636 1.673", "Ga 12.681 7.053 6.036", "Ga 1.390 6.992 11.472", "Ga 7.568 6.176 11.509", "Zn 1.389 0.726 3.300", "Zn 12.939 2.030 5.988", "Zn 6.806 6.407 6.518", "Zn 5.467 2.639 5.593", "Zn 0.854 1.121 0.132", "Zn 5.895 3.255 10.947", "Zn 2.717 2.719 7.076", "Zn 11.285 1.939 8.283", "Zn 3.801 10.674 3.963", "Zn 3.823 8.015 1.775", "Zn 8.988 10.377 4.988", "Zn 4.628 0.804 2.896", "Zn 5.500 10.766 1.806", "Zn 3.853 5.295 5.408", "Zn 5.257 7.811 9.528", "Zn 0.524 9.539 7.846", "Zn 9.294 7.442 5.812", "Zn 11.628 9.739 4.885", "O 9.837 0.556 7.886", "O 10.387 11.012 8.642", "O 11.048 1.252 2.986", "O 5.542 9.984 0.070", "O 4.840 9.168 2.957", "O 10.279 8.425 10.122", "O 6.576 6.452 2.933", "O 1.366 1.415 7.066", "O 12.788 7.837 12.059", "O 11.743 3.370 1.410", "O 2.532 9.667 4.964", "O 7.613 8.778 2.353", "O 9.614 11.141 3.126", "O 7.352 0.351 9.769", "O 7.058 2.264 12.242", "O 12.264 1.044 12.054", "O 10.431 2.762 9.853", "O 3.890 11.898 2.388", "O 9.972 8.720 4.515", "O 2.391 8.491 11.201", "O 5.342 1.674 1.281", "O 9.354 5.628 11.199", "O 8.471 0.965 1.705", "O 12.953 9.242 9.617", "O 6.181 5.013 11.867", "O 10.789 12.237 0.847", "O 11.859 3.381 7.063", "O 1.653 4.801 2.725", "O 0.716 10.306 0.515", "O 1.952 7.790 2.039", "O 5.908 7.862 5.406", "O 5.394 12.583 11.805", "O 11.751 11.084 11.233", "O 8.265 4.902 0.930", "O 12.411 6.277 1.592", "O 2.175 12.778 4.716", "O 3.249 6.810 4.412", "O 2.574 4.035 8.513", "O 11.143 4.304 4.074", "O 3.052 10.798 12.258", "O 7.174 12.781 7.013", "O 12.230 0.315 9.070", "O 2.008 5.726 12.596", "O 2.726 0.561 12.847", "O 2.663 11.767 7.226", "O 7.577 7.285 12.988", "O 9.044 4.327 7.757", "O 4.792 12.165 9.175", "O 8.259 5.768 5.244", "O 9.776 12.990 11.060", "O 10.947 6.392 5.797", "O 2.362 8.827 7.826", "O 11.898 4.969 12.157", "O 0.046 11.422 7.304", "O 7.076 3.654 2.922", "O 9.963 2.669 12.485", "O 8.060 8.021 7.254", "O 0.470 2.409 4.045", "O 9.730 6.841 2.220", "O 5.968 1.281 4.276", "O 2.897 1.977 2.678", "O 5.404 2.964 9.106", "O 0.789 6.244 9.907", "O 10.455 11.202 5.901", "O 6.662 11.928 2.814", "O 7.878 11.732 0.385", "O 7.912 3.603 9.952", "O 0.288 3.213 9.883", "O 2.959 3.583 5.309", "O 7.322 10.314 8.477", "O 12.686 8.868 6.235", "O 6.909 2.421 7.053", "O 5.653 4.560 5.313", "O 8.055 10.245 11.053", "O 7.167 10.227 5.325", "O 4.831 9.576 10.338", "O 8.611 0.171 4.596", "O 7.037 7.382 10.189", "O 12.546 11.357 4.037", "O 1.996 11.355 9.886", "O 6.386 5.411 8.062", "O 3.745 6.332 7.126", "O 0.723 12.877 1.710", "O 3.897 3.438 11.561", "O 4.290 1.419 6.764", "O 2.506 1.058 9.850", "O 11.852 9.242 2.390", "O 11.153 5.517 9.207", "O 5.027 9.015 7.633", "O 11.649 0.608 6.037", "O 4.690 11.744 5.312", "O 4.328 7.587 12.993", "O 0.155 6.854 4.266", "O 1.375 2.974 12.957", "O 4.504 4.372 1.051", "O 9.569 9.465 0.334", "O 0.722 6.114 7.174", "O 9.045 2.810 5.094", "O 3.957 6.389 9.979"], "greatest_shear_stress_from_being_held_cubic_GPa": 1.4}, "network_in_r²SCAN": {"percent_of_atoms_by_their_number_of_bonds": {"In": {"4": 3, "5": 42, "6": 56}, "Ga": {"4": 67, "5": 28, "6": 6}, "Zn": {"3": 6, "4": 83, "5": 11}, "O": {"3": 45, "4": 55}}, "bonds'_quartiles_Å": {"In–O": [2.104, 2.164, 2.244], "Ga–O": [1.842, 1.871, 1.91], "Zn–O": [1.933, 1.98, 2.048]}, "percent_of_linked_polyhedra_that_share": {"a corner": 79, "an edge": 21, "a face": 0}, "radius_of_a_cell's_widest_void_to_the_nuclei_Å": 2.5, "Bragg_strength": 0.17, "percent_of_crystal-like_atoms": 0, "mean_Bader_charges_e": {"In": 1.94, "Ga": 1.94, "Zn": 1.3, "O": -1.3}}, "edge_states_in_HSE06": {"highest_filled": {"atoms_that_it_is_spread_over": 8, "percent_on": {"In": 3, "Ga": 1, "Zn": 4, "O": 93}}, "lowest_empty": {"atoms_that_it_is_spread_over": 150, "percent_on": {"In": 31, "Ga": 8, "Zn": 10, "O": 51}}}, "warnings_on_these_values": ["permittivities: soft_polar_mode"], "values": {"gap, in eV": {"r²SCAN": 1.32, "TASK": 2.28, "HSE06": 2.39, "HISS": 3.36, "DD-PBE0": 3.25, "DD-RSH-CAM": 4.03, "G₀W₀ on r²SCAN": 2.67}, "valence edge against a reference at the O atoms, in eV": {"r²SCAN": -10.33, "TASK": -10.87, "HSE06": -11.13, "HISS": -12.21, "DD-PBE0": -11.67, "DD-RSH-CAM": -12.48}, "conduction edge against a reference at the O atoms, in eV": {"r²SCAN": -9.01, "TASK": -8.59, "HSE06": -8.74, "HISS": -8.85, "DD-PBE0": -8.42, "DD-RSH-CAM": -8.45}, "electron's effective mass, in m₀": {"r²SCAN": 0.219, "TASK": 0.273, "HSE06": 0.244}, "optical permittivity ε∞": {"r²SCAN": 4.21, "DD-PBE0": 3.8}, "ions' part of the static permittivity": {"r²SCAN": 11.3}, "density, in g/cm³": {"r²SCAN": 6.16}, "mean In–O bond, in Å": {"r²SCAN": 2.185}, "mean Ga–O bond, in Å": {"r²SCAN": 1.897}, "mean Zn–O bond, in Å": {"r²SCAN": 1.999}, "mean number of bonds of In": {"r²SCAN": 5.53}, "mean number of bonds of Ga": {"r²SCAN": 4.39}, "mean number of bonds of Zn": {"r²SCAN": 4.06}, "mean number of bonds of O": {"r²SCAN": 3.55}}, "ageing_in_r²SCAN": {"trials": 369, "of_which_lowered_the_cell": 0, "lower_forms_taken": 0, "each_cell's_fall_in_energy_eV": [0.0], "like_trials_afterwards_at_random_sites": 24, "falls_of_over_0.04_eV_in_those": []}, "note_on_the_runs": "A run of the ageing, or of its test, holds dozens to hundreds of relaxations, of which only the longest gives the steps and atoms below. A figure in a warning there is one run's.", "run_times": ["anneals by molecular dynamics, and relaxations with a learned potential, and not DFT, 7 runs (171 atoms): 123 to 1,201 s each on one shared H100.", "r²SCAN relaxation of the atoms and the volume, in our DFT code (171 atoms): 13 s on one H200.", "r²SCAN relaxations that age the cell, in our DFT code, 2 runs (170 to 172 atoms): 94 to 1,216 s each on one H200.", "permittivities by perturbation theory, in r²SCAN and then DD-PBE0, in our DFT code (171 atoms): 183 s on one H200.", "single points in r²SCAN, TASK, HSE06, HISS, DD-PBE0, DD-RSH-CAM, with the search for lower states, in our DFT code (171 atoms): 211 s on one H200.", "G₀W₀ on r²SCAN, in our DFT code (171 atoms): 40 s on one H200.", "effective masses by perturbation theory, in r²SCAN, TASK and HSE06, in our DFT code (171 atoms): 22 s on one H200.", "r²SCAN relaxations that test the cell's ageing, in our DFT code (170 atoms): 133 s on one H200."]}